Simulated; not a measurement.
{"formula": "TaSb2", "space_group": "I4/mcm", "property": "optical response and colour of a metal", "method": {"name": "r²SCAN", "program": "dft", "known_error": "In our tests on 21 metals, its reflectance near 633 nm missed the measured one by 4 percentage points in the median, but by 19 to 28 in copper, TiN and AuAl₂, and in an earlier test by 38 in VN."}, "notes": ["The spectrum is that of independent particles, without local fields or spin–orbit coupling. The free electrons' damping isn't calculated, but taken as 0.1 eV. The transitions between bands are smeared by 0.1 eV, and their lifetimes, which would smooth peaks and dips, are left out.", "A reflectance is a flat surface's at normal incidence, and the colour is that of its mirror reflection in daylight. They and ε are means over polarisations. The film is free-standing and has that mean ε, and the sunlight is AM1.5G. The sphere is far smaller than the wavelength, and a value for a range is a mean over photon energy. The dip is the lowest clear local minimum from 390 to 750 nm, and its place is only rough.", "The lowest plasmon is taken as the first energy at which ε₁ rises through zero with an ε₂ under 2, or under 5 if that zero is sharp. The strongest peak of energy loss can lie far higher. Over 8 eV ε₁ often grazes zero, so the plasmon can be many eV wide, and another zero could have counted. Its energy hasn't been tested against measurement."], "structure": {"cell": {"a": 6.731, "c": 5.844}, "sites": [["Ta", "4a", 0, 0, 0.25], ["Sb", "8h", 0.1515, 0.6515, 0]], "relaxed_in": "r²SCAN", "starting_structure": "a calculated one from the Alexandria database"}, "values": {"unscreened_plasma_energy_of_free_electrons_eV": 4.28, "least_unscreened_plasma_energy_over_polarisations_eV": 3.92, "polarisation_of_plasmon_and_onset": "along c", "lowest_plasmon_eV": 18.49, "interband_onset_eV": null, "reflectance_percent": {"450 nm": 50, "550 nm": 52, "633 nm": 51, "650 nm": 51}, "permittivity_at_633_nm": {"ε1": 13, "ε2": 24}, "dip_in_reflectance": {"wavelength_nm": 410, "reflectance_percent": 48}, "interband_ε2": {"0.5 eV": 60, "0.75 eV": 35, "1 eV": 22, "1.25 eV": 13, "1.5 eV": 17, "2 eV": 24, "3 eV": 18, "5 eV": 16}, "colour_CIELAB": {"L*": 77, "a*": -2, "b*": 2, "C*": 2}, "sunlight_absorbed_by_an_opaque_piece_percent": 46, "daylight_through_a_10_nm_film_percent": 18, "width_of_hyperbolic_range_eV": 0.0, "absorption_of_a_small_sphere_in_water_um2_per_um3": {"400 to 700 nm": 9.8, "700 to 1350 nm": 5.6}, "mean_interband_ε2_from_800_to_2500_nm": 26}, "ground_state": {"method": "r²SCAN", "program": "dft", "energy_above_hull_meV_per_atom": 115, "magnetic_order": "none"}, "notes_on_the_results": {"notes": ["The free electrons' plasma energy is 4.28 eV (3.9 across c and 4.9 along c). The plasmon is given for light polarised along c, where the crystal conducts best. That polarisation's ε₁ first rises through zero at 1.20 eV, but with an ε₂ of 14 that is too damped to count as a plasmon. The lowest zero that is sharp, or has little loss, is the plasmon at 18.49 eV.", "Up to 8 eV, the mean ε₂ of the transitions between bands has local peaks of 24 at 2.4 eV and 23 at 3.5 eV. For light polarised along c, the ε₂ of the transitions between bands is already over 1 at 0.3 eV, the lowest energy that is looked at, so no onset is given. A clear window, in which it stays under 1 just above the plasmon, is looked for only where the plasmon lies under 5 eV.", "At 633 nm, depending on the polarisation, it reflects 51% across c and 53% along c, a contrast of 3 points by the unrounded values.", "Between 0.5 and 5 eV, a small sphere of it in water absorbs with its most prominent peak at 1.20 eV, where its cross-section for each volume is 8.3 μm² per μm³ and ε is 0.34 + 14i. By 5 eV that cross-section has risen further, to 32. The sphere's plasmon needs ε₁ near −3.5 and a small ε₂.", "From 4.03 eV to 4.33 eV, ε₁ is negative for one polarisation and positive for another, and that is the widest of several such stretches. But to count as hyperbolic it has to be larger in size than ε₂ in both, and no such range is 0.05 eV wide. Within that stretch it comes nearest at 4.16 eV, where ε is 1.5 + 18i across c and −2.4 + 20i along c.", "The remaining notes are on the crystal's structure and ground state.", "The crystal lies 115 meV per atom above another structure of this formula, one from the Materials Project in space group C2/m."]}, "run_times": {"this_property": ["r²SCAN single point with independent-particle optics (6 atoms, 8×8×8 k-mesh, 92 bands, k·p interpolation between the k-points): 81 s on 4 vCPUs (Intel Xeon)."]}}